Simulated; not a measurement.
{"formula": "SrNiF6", "space_group": "R-3m", "property": "point defect", "of": {"defect": "F vacancy"}, "method": {"name": "DD-RSH-CAM supercell at one k-point, with the atoms held where r²SCAN left them after a search in PBEsol, and corrected for its size", "program": "VASP 6.6.1, with our DFT code for the band gap and the permittivities, and pydefect 0.10.1 for the correction", "known_error": "Seven anion vacancies' levels were 0.2 eV from measured ones on average."}, "notes": ["Charges from +1 to −1 were calculated, in a supercell of 72 atoms whose images lie 9.7 Å apart. There, at one mean-value k-point, away from Γ, VASP relaxed four defect structures with PBEsol, and then, with r²SCAN, the best at each charge that the defect held. A relaxation stops, often at its first step in the second functional, once it is predicted to gain under 4 meV more in the first or 8 meV in the second, and that gain is counted. One that runs out of steps may have up to 50 meV left. The size correction (after Kumagai and Oba) uses a static permittivity of 7.5 to 10.2 by axis.", "VASP then ran DD-RSH-CAM on three of the defect's structures and on the perfect cell, with the atoms held. Those are the states that were stable in r²SCAN or might become so, and the hybrid hasn't tested any other charge. The valence-band top is the perfect cell's highest level, moved by r²SCAN's step from its k-point to the true top, and the gap of 7.3 eV is DD-RSH-CAM's by our DFT code. DD-RSH-CAM's share of exact exchange falls from 100% at short range to 33% at long range, which is the inverse of the crystal's electronic permittivity, and is half way between at 0.3 Å. Where a band edge is made of d levels whose shell isn't full, DD-RSH-CAM's gap can be far too wide: by 1 to 3 eV in the monoxides from MnO to NiO (Liu et al., 2020, J. Phys.: Condens. Matter 32, 015502). In our tests it is 0.7 eV too wide in TiO₂, whose shell is empty, and in LiCoO₂, whose cobalt has no moment, it is 6.5 eV where HSE06 gives 4.2.", "The host's Ni may turn high-spin beside a defect, which wasn't sought, so lower states may have been missed.", "The remaining notes are on the crystal's structure and ground state.", "The gap of a halide in r²SCAN is typically 25 to 35% too narrow, by our tests."], "caution": "Some of these results are doubtful; see the notes after them.", "values": {"host_band_gap_eV": 7.35, "stable_charges": null, "transition_levels": [{"charges": "+1/0", "above_valence_band_eV": null, "below_conduction_band_eV": null}]}, "structure": {"cell": {"a": 7.106, "c": 6.625}, "sites": [["Sr", "3a", 0, 0, 0], ["Ni", "3b", 0, 0, 0.5], ["F", "18h", 0.115, 0.885, 0.6614]], "relaxed_in": "r²SCAN", "starting_structure": "a measured one from the Crystallography Open Database"}, "ground_state": {"method": "r²SCAN", "program": "our DFT code", "energy_above_hull_meV_per_atom": 0, "magnetic_order": "none"}, "notes_on_the_results": {"notes": ["As the Fermi level rises through the gap, the defect's charge seems to go from +1 to 0. (+1/0) isn't settled, and came out 1.33 eV above the valence-band top and 6.01 eV below the conduction-band bottom. No negative state was found to be stable in the gap.", "Counting from the valence-band top, the study from r²SCAN's energies, in HSE06's gap of 3.9 eV, has (+1/0) at 1.56 eV. That puts (+1/0) 2.37 eV below HSE06's conduction-band bottom.", "At a charge of +1, its nearest Ni (at first 1.77 Å away) moves about 0.05 Å outwards. At a charge of 0, with one unpaired electron, its nearest Ni (at first 1.77 Å away) moves about 0.05 Å outwards.", "At a charge of +1, DD-RSH-CAM leaves a force of 1.2 eV/Å, net of any in the perfect cell, on an atom, so that state might gain up to some tenths of an eV by relaxing.", "At a charge of 0 the host's own atoms have taken moments in the hybrid, which the runs without spin lack. That can make it far too stable, so these levels and energies can't be trusted.", "The remaining notes are on the crystal's structure and ground state.", "An estimate puts this formula's other structure higher. It rests on a stored DFT result in our DFT code's r²SCAN."]}, "run_times": {"this_property": ["Our DFT code, r²SCAN DFPT permittivity and Born charges with their ground state (8 atoms, 160 k-points, further k-points of its own for the field's response): 22 s on 4 vCPUs (AMD EPYC).", "Our DFT code, RPA@r²SCAN dielectric matrix at one q-point with its ground state (8 atoms, 2×2×2 k-mesh, 867 empty bands, 150 eV screening cutoff): 10 s on 4 vCPUs (AMD EPYC).", "Our DFT code, DD-RSH-CAM single point (8 atoms, 5×5×5 k-mesh): 23 s on 16 vCPUs (AMD EPYC).", "Our DFT code, DD-RSH-CAM's screened stand-in single point with band energies (8 atoms, 5×5×5 k-mesh, bands at 3 k-points): 36 s on 16 vCPUs (AMD EPYC).", "Our DFT code, r²SCAN single point (8 atoms, 100 k-points): 7 s on 4 vCPUs (AMD EPYC).", "Our DFT code, HSE06 single point with band energies (8 atoms, 5×5×5 k-mesh, bands at 3 k-points): 30 s on 16 vCPUs (AMD EPYC).", "Our DFT code, r²SCAN single point with band energies (8 atoms, 176 k-points, bands at 4 k-points): 6 s on 4 vCPUs (AMD EPYC).", "Our DFT code, r²SCAN DFPT Γ-point phonons, permittivity and Born charges with their ground state (8 atoms, 160 k-points, further k-points of its own for the field's response): 22 s on 16 vCPUs (AMD EPYC).", "pydefect, finite-size charge corrections, 6 runs: 2 to 3 s each on 4 vCPUs, summing to 15 s.", "Its runs, timed or not, include those on the perfect crystal, and the semilocal search for the defect's structures."]}}